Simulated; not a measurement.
{"property": "formation energy and charge levels of a defect in a 2D semiconductor or insulator", "host": "monolayer PdSe₂ (pentagonal)", "formula": "PdSe2", "defect": "Pd on a site of Se", "symbol": "Pd_Se", "series": ["Atoms on a site of Se, in monolayer PdSe₂, with what is put in changing", "Monolayers with Pd on the site of an anion, with the host changing"], "method": "Plane-wave PAW DFT in our DFT code, on a free-standing monolayer that repeats only in its plane, with no symmetry and no vibrations. r²SCAN+rVV10 made 68 rough relaxations in a cell of 48 sites at one k-point, from different sites, remade bonds, random moves and net spins, and from the lowest neutral shapes among 120 relaxations in the learned potential PET-MAD and in another. r²SCAN+rVV10 relaxed the lowest few at each charge in the main cell of 72 sites at Γ, and HSE06, which has no dispersion here, relaxed the lowest few of those, and each charge's shape at the next. r²SCAN+rVV10 also tried HSE06's lowest. rev-vdW-DF2 relaxed only r²SCAN+rVV10's lowest, or failing that HSE06's. Each of these three functionals has its own lattice, which is held. Forces were brought under 0.025 eV/Å. The charges from −2 to +2 were tried. The screened hybrid is a single point on HSE06's structure. It is r²SCAN with a share of exact exchange that follows the sheet's calculated screening, from 7% at short range to 100% at long range. Spin–orbit coupling is only in the values that name it, which are single points with any moment along the normal. Each listed charge's lowest state in the main cell was tested by our DFT code's search for lower electronic states. A charged cell is corrected to a lone defect by our own form of the dielectric-slab correction (after Komsa and others, Phys. Rev. X 4, 031044), with r²SCAN+rVV10's static polarisabilities and the far atoms' potentials.", "lab_check_and_known_error": "This kind missed its lab check for levels, sites and ionisation energies, and passed it for the type of doping. The levels were measured by tunnelling in Mo and W dichalcogenides on substrates, while these sheets are free, and are themselves uncertain by 0.1 to 0.35 eV. With spin–orbit shifts added, HSE06's one-electron levels missed 21 measured depths by 0.30 eV on average (14% of the gap, against a mark of 10%), mostly by being shallower, and ordered 87% of clearly different pairs rightly. Its charge transition levels missed 12 by 0.29 eV (15%), the screened hybrid's by 0.27 (14%), and both ordered only 55% rightly. HSE06 had the measured type of doping in 24 of 26 cases, and the site, shape or spin in 10 of 14, some of them measured on thicker crystals, and two hosts' ionisation energies missed by 3% on average. Before doubtful measurements were set aside those were 25 of 29, 10 of 15 and, for three hosts, 6%. No formation energy was checked against a measurement. In r²SCAN+rVV10, and mostly in Mo and W dichalcogenides, a cell about twice as large moved formation energies and levels by 0.02 eV on average (under 1% of the mean energy or gap), though a shallow carrier's can move by 0.2. In that functional VASP repeated 49 formation energies to 0.02 eV on average (0.7% of their mean size), and 99 levels to under 0.01 eV (0.3% of the gap). In 59 cases from across this kind, a search with three times the starts found an HSE06 state that was over 0.1 eV lower (4% of a typical gap) at 10 of 195 charges, by up to 0.85 eV, though at none in a Mo or W dichalcogenide.", "definitions": "A defect counts as named while its guests stay near their sites and no other atom leaves its own by most of a bond. Other defects of the same atoms, such as swaps, weren't searched in full. Charge transition levels are thermodynamic, between the lowest shapes and spins found at each charge, and include the weakly screened energy of charging a sheet in vacuum. Of the band gaps, only the screened hybrid's and G₀W₀'s have that energy too, so a level just beyond another method's edge (a negative depth) can be inside a free sheet's gap. The screened hybrid's depths can be a few tenths of an eV too large, as its gap is mostly wider than G₀W₀'s and lacks spin–orbit coupling. A substrate or a dielectric would narrow the gap, and make donors and acceptors shallower. A carrier spreads over the cell if its mean weight on the outer half of the atoms is over 60% of that on all. A charge that is only such a carrier isn't counted, and a method that doesn't hold a charge has no value for its levels. A defect that is positive at mid-gap acts as a donor, and one that is negative as an acceptor, while a neutral one may still be a deep trap. There two charges are given where a level lies within 0.1 eV, and a neutral defect's spread carrier counts as given up. The screening length is 2π times the in-plane polarisability. One-electron levels are Kohn–Sham eigenvalues above that method's valence band, aligned by the far atoms with no charge correction. They're among the ten bands on either side of the last filled one, less those that spread over the cell. Without spin or spin–orbit coupling each holds two electrons. HSE06's solid reservoirs have r²SCAN+rVV10's cells, which are scaled to its own minimum unless they hold layers, chains or molecules. In a limit that is rich in one of the host's elements, the monolayer sets the other's, and no further compound is considered. A method in which the monolayer is unstable against its elements has no such limits. Heights count from the bent sheet, and nearest atoms are in Å from the defect's middle, with z along the normal. Moments are Hirshfeld's. A small v is a vacancy.", "notes": ["HSE06 suits metals poorly, so its formation energies that rest on metallic Pd are less sure, though the levels don't rest on that. In HSE06, r²SCAN+rVV10 and rev-vdW-DF2 that metal has a cohesion of about 3.0, 4.4 and 4.0 eV an atom.", "At the charge +2, r²SCAN+rVV10 didn't hold a further hole at the defect.", "At the charge +1, r²SCAN+rVV10 didn't hold a further hole at the defect.", "In HSE06 the level to the charge -2 lies well inside the conduction band, and isn't listed."], "host_values": {"lattice_constants_Å": {"HSE06": [5.681, 5.846], "r²SCAN+rVV10": [5.642, 5.846], "rev-vdW-DF2": [5.678, 5.882]}, "bonds_in_HSE06_Å": {"Se–Se": [2.37], "Pd–Se": [2.43, 2.44]}, "band_gap_eV": {"HSE06": 2.21, "screened hybrid": 2.8, "r²SCAN+rVV10": 1.61, "rev-vdW-DF2": 1.39, "r²SCAN+rVV10 with spin–orbit coupling": 1.6, "G₀W₀ from r²SCAN, on HSE06's structure": 2.54}, "valence_band_from_the_vacuum_eV": {"HSE06": -5.97, "screened hybrid": -6.3, "r²SCAN+rVV10": -5.61, "rev-vdW-DF2": -5.6, "r²SCAN+rVV10 with spin–orbit coupling": -5.61}, "static_screening_length_in_r²SCAN+rVV10_Å": 28.5, "formation_energy_eV_per_formula_unit": {"HSE06": -1.3, "r²SCAN+rVV10": -0.51, "rev-vdW-DF2": -0.38}}, "formation_energy_when_neutral_eV": {"from fcc Pd and solid Se (P3_121)": {"HSE06": 1.86, "r²SCAN+rVV10": 2.13, "rev-vdW-DF2": 1.95}, "Se-rich": {"HSE06": 3.16, "r²SCAN+rVV10": 2.64, "rev-vdW-DF2": 2.33}, "Pd-rich": {"HSE06": 1.21, "r²SCAN+rVV10": 1.88, "rev-vdW-DF2": 1.76}}, "charge_with_the_Fermi_level_at_mid_gap": {"HSE06": "0", "screened hybrid": "0", "r²SCAN+rVV10": "0", "rev-vdW-DF2": "0"}, "charges_stable_within_the_gap": {"HSE06": [0, -1], "screened hybrid": [0, -1]}, "charge_transition_levels": [{"transition": "(0/-1)", "from_the_vacuum_eV": {"HSE06": -3.95, "screened hybrid": -4.02, "r²SCAN+rVV10": -3.99, "rev-vdW-DF2": -4.13, "r²SCAN+rVV10 with spin–orbit coupling": -3.99}, "above_the_valence_band_eV": {"HSE06": 2.02, "screened hybrid": 2.28, "r²SCAN+rVV10": 1.62, "rev-vdW-DF2": 1.47, "r²SCAN+rVV10 with spin–orbit coupling": 1.61}, "below_the_conduction_band_eV": {"HSE06": 0.19, "screened hybrid": 0.52, "r²SCAN+rVV10": -0.01, "rev-vdW-DF2": -0.07, "r²SCAN+rVV10 with spin–orbit coupling": -0.01}}], "agreement_of_the_methods": "HSE06, r²SCAN+rVV10 and rev-vdW-DF2 agree on the sign of the formation energy from the elements, and span 0.27 eV, or 13% of the largest. HSE06, screened hybrid, r²SCAN+rVV10 and rev-vdW-DF2 agree on its charge at mid-gap. From the vacuum, the 4 functionals' (0/-1) levels span 0.18 eV, or 8% of HSE06's gap.", "states": [{"charge": 0, "method": "HSE06", "net_spin_μB": 0, "structure": "One Pd lies 0.25 Å outwards from a site of Se, with 1 Se at 2.33 Å and 2 Pd at 2.58 and 2.60 Å. The sheet bends by 0.2 Å across the cell.", "Bader_charges_e": ["Pd +0.01"], "one_electron_levels_in_the_gap_eV": {"HSE06": ["1.85 (×2): empty, 54% on Pd, 46% on Se"], "r²SCAN+rVV10 with spin–orbit coupling": ["1.22 (×2): empty", "1.26 (×2): empty"]}, "nearest_atoms": ["Pd 0.00 0.00 0.93", "Se -1.10 1.28 -0.67", "Pd 2.24 0.73 -0.17", "Pd -0.65 -2.21 -0.22", "Se 1.54 -2.77 0.64", "Se 1.66 2.89 0.72", "Pd -3.38 0.67 0.04", "Se 2.86 -1.52 -0.87", "Se -2.86 -1.50 -0.88", "Pd -0.56 3.58 0.04"]}, {"charge": -1, "method": "HSE06", "net_spin_μB": 1, "structure": "One Pd lies 0.07 Å outwards and 0.34 Å sideways from a site of Se, with 2 Se at 2.37 and 2.71 Å and 2 Pd at 2.57 and 2.59 Å. The sheet bends by 0.5 Å across the cell.", "largest_moments_μB": ["Pd 0.35", "Pd 0.17", "Se 0.09", "Se 0.05", "Se 0.05"], "Bader_charges_e": ["Pd +0.01"], "one_electron_levels_in_the_gap_eV": {"HSE06": ["0.01: up, filled, 65% on Se, 35% on Pd", "0.10: up, filled, 60% on Se, 40% on Pd", "0.15: up, filled, 69% on Se, 31% on Pd", "1.32: up, filled, 52% on Pd, 48% on Se", "1.97: up, empty, 51% on Pd, 49% on Se", "0.08: down, filled, 59% on Se, 41% on Pd", "0.14: down, filled, 59% on Se, 41% on Pd", "0.18: down, filled, 68% on Se, 32% on Pd", "2.00: down, empty, 50% on Pd, 50% on Se"], "r²SCAN+rVV10 with spin–orbit coupling": ["0.03: filled", "0.08 (×2): filled", "0.11 (×2): filled", "1.16: filled", "1.38 (×2): empty", "1.47: empty"]}, "charge_correction_eV": 0.66, "nearest_atoms": ["Pd 0.00 0.00 0.53", "Se -1.19 1.63 -0.71", "Pd 2.17 1.04 -0.36", "Pd -0.86 -2.07 -0.77", "Se 1.31 -2.36 0.30", "Se 1.50 3.12 0.66", "Se 2.81 -1.18 -1.10", "Pd -3.50 0.96 -0.13", "Se -3.04 -1.14 -1.26", "Pd -0.70 3.90 0.04"]}], "run_times": ["r²SCAN+rVV10 single point in our DFT code (48 atoms): 26 s on 4 vCPUs (AMD EPYC).", "r²SCAN+rVV10 rough relaxations of the search, up to eight in turn, in our DFT code, 17 runs (48 atoms): 86 to 951 s each on 4 vCPUs (AMD EPYC).", "relaxations with a learned potential, and not DFT (48 atoms): 9 s on one shared H100.", "relaxations with the learned potential PET-MAD, and not DFT (48 atoms): 60 s on 16 vCPUs (Intel Xeon).", "r²SCAN+rVV10 single point in our DFT code, 5 runs (72 atoms): 30 to 107 s each on 16 vCPUs (AMD EPYC).", "r²SCAN+rVV10 relaxation in our DFT code, 7 runs (72 atoms): 80 to 364 s each on 16 vCPUs (AMD EPYC, Intel Xeon).", "HSE06 single point in our DFT code (72 atoms): 16 s on one H200.", "HSE06 relaxation in our DFT code, 5 runs (72 atoms): 12 to 28 s each on one H200.", "HSE06 search for a lower electronic state in our DFT code, 3 runs (72 atoms): 29 to 42 s each on one H200.", "r²SCAN+rVV10 search for a lower electronic state in our DFT code, 4 runs (72 atoms): 213 to 292 s each on 16 vCPUs (AMD EPYC).", "screened hybrid single point in our DFT code (72 atoms): 26 s on one H200.", "screened hybrid single point with a search for a lower electronic state in our DFT code, 3 runs (72 atoms): 37 to 79 s each on one H200.", "rev-vdW-DF2 single point in our DFT code (72 atoms): 23 s on 16 vCPUs (AMD EPYC).", "rev-vdW-DF2 relaxation with a search for a lower electronic state in our DFT code, 3 runs (72 atoms): 84 to 176 s each on 16 vCPUs (AMD EPYC, Intel Xeon).", "r²SCAN+rVV10 spin–orbit single point in our DFT code (72 atoms): 11 s on one H200.", "r²SCAN+rVV10 spin–orbit single point with a search for a lower electronic state in our DFT code, 3 runs (72 atoms): 15 to 28 s each on one H200."]}